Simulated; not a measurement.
{"formula": "NaV2O5", "space_group": "Pmmn", "property": "the electronic and static permittivities, Born charges and optical vibrations at Γ", "method": {"name": "the dielectric response, starting from the crystal as relaxed in r²SCAN+rVV10", "program": "our DFT code", "run_in": "PBEsol+U", "as_run": ["Perturbation theory here doesn't take r²SCAN+rVV10 with spin, so the crystal was relaxed again in PBEsol+U, with a U of 2.4 eV on V. Its cell is then 4.5% larger, and its gap on the k-mesh is 0.89 eV."], "in_general": "Perturbation theory gives the electronic permittivity and Born charges, without dispersion corrections. Where it can't take the ground state's functional, the crystal is relaxed in another. Harmonic vibrations give the ions' part. Against measurements, r²SCAN's electronic permittivity was typically 5% off (HSE06's 2%), at worst 31% high or 66% low, and the top frequency 3%. Across 120 crystals, r²SCAN's static permittivity was typically 4% off below 20, and 21% above. Our DFT code gives the electrons' response and force constants. A repeat uses VASP. Our own scripts take slopes where VASP gives only forces or Berry phases, impose symmetry and sum rules, find the modes, and apply Gonze and Lee's formulas.", "caveats": ["In our tests on other crystals, without a U, PBEsol's electronic permittivity was typically 10% above measurement, and more at narrow gaps."]}, "notes": ["Our DFT code calculated the response to a field and the vibrations at Γ by perturbation theory in PBEsol+U, for the relaxed crystal, in its magnetic order and averaged over that order's domains."], "caution": "Some of these results are doubtful; see the notes after them.", "values": {"electronic_permittivity": 8.29, "static_permittivity": null, "refractive_index": 2.88, "birefringence": 2.174, "lowest_optical_vibration_at_Γ_in_cm⁻¹": -325, "highest_vibration_at_Γ_without_the_longitudinal_shift_in_cm⁻¹": 992, "highest_vibration_at_Γ_with_the_longitudinal_shift_in_cm⁻¹": 1042}, "structure": {"origin_choice": 2, "cell": {"a": 3.59, "b": 11.222, "c": 4.666}, "sites": [["Na", "2a", 0.25, 0.25, 0.1436], ["V", "4e", 0.25, 0.5978, 0.385], ["O", "2b", 0.25, 0.75, 0.5092], ["O", "4e", 0.25, 0.0727, 0.4912], ["O", "4e", 0.25, 0.6134, 0.0419]], "relaxed_in": "r²SCAN+rVV10", "starting_structure": "a measured one from the Crystallography Open Database"}, "notes_on_the_results": {"notes": ["Perturbation theory here doesn't take r²SCAN+rVV10 with spin, so the crystal was relaxed again in PBEsol+U, with a U of 2.4 eV on V. Its cell is then 4.5% larger, and its gap on the k-mesh is 0.89 eV. In our tests on other crystals, without a U, PBEsol's electronic permittivity was typically 10% above measurement, and more at narrow gaps.", "Electronic permittivity ε∞, with the ions held: 4.92 along a, 16.43 along b and 3.53 along c, with a mean of 8.29. Well below the gap and above the vibrations, the mean gives a refractive index of 2.880, and the birefringence is 2.174.", "Born charges in e, as means over directions: Na +0.88 (principal values +0.13, +1.09 and +1.42), V +2.43 (principal values −0.68, +3.66 and +4.33), O1 +2.45 (principal values −1.02, −0.88 and +9.25), O2 −3.09 (principal values −5.38, −3.76 and −0.14), O3 −1.01 (principal values −2.65, −0.67 and +0.30).", "The static permittivity is too unsure to count as a result. A vibration at Γ is imaginary, at 325i cm⁻¹, so in PBEsol+U the crystal would distort, unless zero-point motion or heat holds it. The ions' response holds only at a minimum. Moving the atoms along the vibration at 325i cm⁻¹ would lower the space group to Pmn2_1. From the electrons and the real vibrations alone, the static permittivity would be 10.0 along a, 31.7 along b and 6.54 along c, with a mean of 16.1.", "Optical vibrations at Γ, without the longitudinal shift, run from 325i to 992 cm⁻¹, and number 45. The lowest one's kinetic energy is 84% O and 13% V, and the highest one's 74% O and 26% V. With the field that a long polar wave brings, the highest frequency in any direction is 1042 cm⁻¹.", "By site, the lowest vibration's kinetic energy is 59% O1, 19% O2 and 13% V."], "on_the_method": {"caveats": ["The static permittivity is too unsure to count as a result. A vibration at Γ is imaginary, at 325i cm⁻¹, so in PBEsol+U the crystal would distort, unless zero-point motion or heat holds it."]}}, "run_times": {"this_calculation": ["Our DFT code, PBEsol+U single point (32 atoms, 24 k-points, spin-polarised): 42 s on 4 vCPUs (AMD EPYC).", "Our DFT code, PBEsol+U single point, 2 runs (32 atoms, spin-polarised): 30 s (108 k-points) and 54 s (96 k-points) on 16 vCPUs.", "Our DFT code, PBEsol+U relaxation (32 atoms, 48 k-points, spin-polarised, 7 steps): 73 s on 16 vCPUs (AMD EPYC).", "Our DFT code, PBEsol+U single point with band energies, 2 runs (32 atoms, 108 k-points, spin-polarised): 57 s (bands at 114 k-points) and 71 s (bands at 63 k-points) on 16 vCPUs.", "Our DFT code, PBEsol+U DFPT Γ-point phonons, permittivity and Born charges with their ground state (32 atoms, 60 k-points, 576-point k-mesh for the field's response in a reduced basis, spin-polarised): 20 min on 32 vCPUs (AMD EPYC).", "Together these used 12 vCPU-hours."]}}